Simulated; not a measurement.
{"formula": "Zr4Co3Si", "space_group": "Pm", "property": "magnetic ordering temperature, exchange couplings and magnons", "method": {"name": "r²SCAN linear response, with a classical Monte Carlo", "program": "The DFT code and UppASD 6.0.2"}, "notes": ["The spins are turned slightly, with all the electrons free to relax, and the energy is mapped on E = −Σ J e·e over pairs of unit vectors, so a positive J favours parallel spins.", "The Curie–Weiss temperature is much rougher than an ordering temperature, and can have the wrong sign where couplings compete.", "A coupling's neighbours are the number of such pairs that an atom of its first site has, on average.", "An element's sites are numbered as they come in the structure.", "The remaining notes are on the crystal's structure and ground state.", "r²SCAN puts the magnetic metals Cr, Fe and Co too low in energy beside many of their compounds, so one that has been made can seem unstable, most of all where that element is among its competing phases.", "r²SCAN can give a metal moments that are too large, or that the real one lacks, and can choose the wrong order."], "caution": "Some of these results are doubtful; see the notes after them.", "structure": {"cell": {"a": 5.359, "b": 4.039, "c": 6.235, "beta": 89.18}, "sites": [["Zr", "1a", 0, 0, 0], ["Zr", "1a", 0.2412, 0, 0.5267], ["Zr", "1b", 0.4942, 0.5, 0.1652], ["Zr", "1b", 0.7087, 0.5, 0.6749], ["Co", "1a", 0.517, 0, 0.8998], ["Co", "1a", 0.7362, 0, 0.3772], ["Co", "1b", 0.2083, 0.5, 0.791], ["Si", "1b", -0.0029, 0.5, 0.305]], "relaxed_in": "r²SCAN", "starting_structure": "a calculated one from the Open Quantum Materials Database"}, "values": {"curie_temperature_K": 151, "mean_field_temperature_K": 220, "curie_weiss_temperature_K": -330, "model_keeps_the_order": true, "magnon_bandwidth_meV": 191, "mean_spins_with_what_they_induce_μB": {"Co1": 0.84, "Co2": 0.7, "Co3": 1.03}, "chief_couplings": [{"pair": "Co1–Co3", "distance_Å": 2.7, "neighbours": 2, "spins": "opposed", "J_meV": -6.1}, {"pair": "Co1–Co3", "distance_Å": 4.27, "neighbours": 2, "spins": "opposed", "J_meV": -10.6}, {"pair": "Co1–Co2", "distance_Å": 3.22, "neighbours": 1, "spins": "parallel", "J_meV": -1.6}, {"pair": "Co1–Co2", "distance_Å": 3.45, "neighbours": 1, "spins": "parallel", "J_meV": 0.9}, {"pair": "Co1–Co2", "distance_Å": 5.31, "neighbours": 2, "spins": "parallel", "J_meV": -4.5}, {"pair": "Co1–Co1", "distance_Å": 4.04, "neighbours": 2, "spins": "parallel", "J_meV": 1.9}, {"pair": "Co1–Co1", "distance_Å": 5.36, "neighbours": 2, "spins": "parallel", "J_meV": -4.9}, {"pair": "Co2–Co2", "distance_Å": 4.04, "neighbours": 2, "spins": "parallel", "J_meV": -2.4}, {"pair": "Co3–Co3", "distance_Å": 4.04, "neighbours": 2, "spins": "parallel", "J_meV": -1.1}, {"pair": "Co3–Co3", "distance_Å": 5.36, "neighbours": 2, "spins": "parallel", "J_meV": -4.6}, {"pair": "Co2–Co3", "distance_Å": 4.16, "neighbours": 2, "spins": "opposed", "J_meV": -9.1}, {"pair": "Co2–Co3", "distance_Å": 4.3, "neighbours": 2, "spins": "opposed", "J_meV": -16.1}]}, "ground_state": {"method": "r²SCAN", "program": "dft", "energy_above_hull_meV_per_atom": 136, "magnetic_order": "ferrimagnetic", "kind_of_order_is_decided_in_this_method": false}, "notes_on_the_results": {"notes": ["In this calculation it is a metal. The moments on Zr3 (0.20 μB) and Zr4 (0.10 μB) count as induced, and not as spins. Induced moments are by Hirshfeld's partitioning. The spins of Co1 and Co3 are given the atoms' own moments, by Hirshfeld's partitioning, since the DFT code's figure for the moment that turns with each is much smaller, or of the other sign. The magnons depend on that choice, and are rough.", "All of one atom's couplings add up to: Co1 +22.2, Co2 +41.3, Co3 +87.7 meV. In such a sum each counts as positive where it favours this order. The model fades them out between 12 and 24 Å, and each sum is of the faded ones, though the chief couplings are given whole. In the model, parallel spins lie 67 meV per spin above this order, with the structure held.", "This order isn't quite stable in the model, but cooling it in UppASD finds nothing that is lower by a thousandth of its energy.", "Moments this small change their size as they turn, which the model leaves out, so the temperatures may be wrong by a factor of two or more. Couplings that oppose this order cancel 42% of those that favour it. The Monte Carlo's figure is sensitive to errors in that share. In a ferrimagnet the Curie–Weiss temperature describes only the susceptibility far above the transition, and says little about the transition itself.", "The magnons are from linear spin-wave theory without anisotropy, and some spins twist almost freely, at least in one direction, so no stiffness is given for the long waves. The higher magnons would be broadened by the electrons' spin flips. The model holds these small moments at a fixed size, so its magnons may be far off.", "The response is on a k-mesh of 720 points, with a smearing of 0.1 eV.", "A metal's distant couplings converge slowly. In our test on 142 metals of up to 16 atoms, by the force theorem, a k-mesh 1.5 times as fine, with the couplings faded out by 36 Å, changed the mean-field temperature by a median 1%. It changed those stiffnesses and magnon speeds that we would give as values by a median 3%, and one in ten by over 14%, and it reversed the order's stability against small turns in 9 of the metals.", "The remaining notes are on the crystal's structure and ground state.", "The magnetic order is undecided, since the lowest states are too close to rank with confidence."]}, "run_times": {"this_property": ["r²SCAN single point (8 atoms, 120 k-points, spin-polarised, light settings): 27 s on 4 vCPUs (Intel Xeon).", "r²SCAN single point with exchange couplings (8 atoms, 720 k-points, spin-polarised): 14 min on 16 vCPUs (Intel Xeon).", "UppASD, classical Heisenberg Monte Carlo temperature scan with the model's ground state and spin waves (3 spins and 1,945 couplings per cell, supercells of some thousands of spins): 6.7 min on 4 vCPUs (Intel Xeon).", "Together these used 4.3 vCPU-hours."]}}